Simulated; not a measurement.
{"property": "capture of carriers at a defect's level", "host": "α-Al₂O₃", "formula": "Al2O3", "space_group": "R-3c", "defect": "Hf on a site of Al next to Y on a site of Al", "symbol": "Hf_Al–Y_Al", "level": "(-1/-2)", "method": "Every value is calculated by DFT, and not measured, in our plane-wave PAW DFT code. Each is under its method's name: the screened hybrid HSE06; DD-r²SCAN, which is r²SCAN with a share of 1/ε∞ = 0.322 of unscreened exact exchange; the middle-range hybrid HISS; or plain r²SCAN, whose gap is too narrow. The cell has 190 sites, on r²SCAN's lattice, with one mean-value k-point and smooth cutoffs centred on 510 eV (HSE06 and HISS) and 540 eV (DD-r²SCAN and r²SCAN). Each charge's start came from a search of many sites, shapes and spins in r²SCAN and HSE06, on an earlier build. HSE06 relaxed those starts. To find two states that a downhill path joins, one charge's structure is then given the other charge and relaxed. Each method relaxed both states at those spins, and followed each along the line through the minima, with closed shells kept unpolarised. Lower electronic states were searched for at both minima's structures, and not at the other points. The points take a looser SCF tolerance than the default, which moved a test's energy by under 0.2 meV. Where the carrier leaves its orbital on the defect, the difference of the two curves is extended as a straight line. Levels have Kumagai and Oba's correction (Phys. Rev. B 89, 195205), and count from that method's own band edges. The ions beyond the cell are added, as a second vibration that a point charge displaces, to the relaxation energies, Huang–Rhys factors, light, barriers and cross-sections. Cross-sections follow Alkauskas, Yan and Van de Walle (Phys. Rev. B 90, 075202), on each method's anharmonic curves. All take HSE06's electron–phonon coupling with the bands within 26 meV of the edge, uncorrected for the cell's charge, and a point charge's Sommerfeld factor at HSE06's harmonic mean mass. That analysis is by our own code. There is no spin–orbit coupling, dispersion term, vibrational entropy or narrowing of the gap by vibrations.", "lab_check": {"result": "This kind missed most of the marks that were set before it was compared with measurements. Only its levels passed. The figures are HSE06's, mostly for Si, Ge and GaN, and no gate oxide or silicon nitride was checked.", "levels": "Passed in HSE06 and DD-r²SCAN, and missed in the other two. 55 of 57 were found, and missed by 0.13 eV on average (10% of the gap), and by up to 0.67. DD-r²SCAN's missed by 0.13, HISS's by 0.18 and r²SCAN's by 0.28. Differences within a host missed by 0.14 eV, which is 90% of their mean size, though those over 0.2 eV had the right sign in 93% of pairs. The only three in oxides (Ga₂O₃ and ZnO) were all about 0.4 eV too shallow (34 to 71% of their depth). HSE06's gaps of GaN and AlN are 8% too narrow, and the other hybrids' 5 to 16% too wide. Oxides' gaps may be further off.", "relaxation_energies": "Missed. 20 were too large by 0.17 eV on average (53% of the measured mean), as an offset and not a factor, and the other hybrids' were larger still. In GaN about 0.07 eV of that comes from how the measured ones are defined. Changes within a host were good to 28%, and those over 0.1 eV had the right sign in 96% of pairs. Ten phonon energies were 37% too low, largely as they leave out the ions beyond the cell.", "light": "Missed. All 16 energies were too low, by 0.45 eV on average (17%; DD-r²SCAN's missed by 12% and HISS's by 11%) and by up to 1.3 in ZnO, though changes over 0.2 eV within a host all had the right sign. Ten widths in GaN were within 11% on average, but their order was unreliable.", "cross_sections": "Missed badly. 30 of 44 got a value. The 16 that release under three times their relaxation energy were off by a median factor of 10, and by up to 10⁵. The other 14 were off by a median factor of about 6,000, and by up to 10¹⁰ or more, nearly all too low, as were all 7 at attractive centres.", "barriers": "Missed. The cross-sections' own had a value for only 11, which missed by 0.02 eV on average, or as much as their size. Of the 16 classical barriers on the curves, 8 were under 0.1 eV, and the rest were 0.12 to 2.3 eV. So a high barrier or a small cross-section here doesn't show that the real capture is slow."}, "known_error": "A random sample, of 69 levels of 25 defects, was repeated in HSE06 in a cell about twice as large, at one k-point. In gaps over 2 eV the levels moved by 0.3% of the gap on average, the relaxation energies by 1.5% of their mean and the barriers by 5% of theirs. In narrower gaps those were 1.3%, 7% and 27%, the last mostly in a few cases. Cross-sections typically moved under twofold, but at worst by over 10⁵ (in Ge). By the later, fuller set of those repeats, about one in nine distances between the minima, and one in seven Huang–Rhys factors, moved by 10% or more. Searching 26 crossings in all coordinates changed their barriers by about 20% of their mean, and lowered 5 by over 0.1 eV. In a small cell, VASP's HSE06 repeated 172 sums of the two relaxation energies to 0.3% of their mean in the wider gaps, and to 0.5% in the narrower. In one more it ended in another electronic state, and was 55% higher. A barrier that rests on an extended curve is rough. Searching 61 defects again, with three times the random moves, found a lower state at 7 of their 183 stable charges (4%).", "definitions": "Q is the mass-weighted distance along the straight line from the higher charge's minimum (x = 0) to the lower's (x = 1). A charge's relaxation energy is its energy at the other's structure above its own minimum. Its phonon energy is from the cell's curvature along Q about that minimum, and its Huang–Rhys factor counts the phonons in its relaxation. A barrier on the curves is the least classical energy at which the two states meet, with the carrier at its band's edge. Tunnelling or a crossing off the line can make a real activation energy far lower, and a repulsive centre's field adds to it. Marcus's is (released − λ)²/4λ, for the mean relaxation energy λ, where the two are within twofold. A capture is inverted if it releases more than the final charge's relaxation energy. Light's energies are vertical ones, between the level and that band's edge. They're given where they lie in the gap and both charges keep the carrier on the defect, and don't show that it glows. A width is at half height, for a Gaussian. It takes one vibration along the line for all those in the cell, and so is narrower than they would give wherever soft and stiff ones both take part. A cross-section is for direct capture by many phonons alone, into one final structure, and is the coefficient over √(3kT/m), with the density-of-states mass. It leaves out capture through excited or hydrogen-like states, other vibrations, Auger capture and light, so a real one can be far larger. The carrier is taken to be in its band, though many oxides trap holes by themselves. A host's atom between the sites, with an empty site beside it, has sometimes just swung aside by about 1 Å, with its bonds whole. A small v is a vacancy.", "notes_with_values_in_HSE06_unless_they_name_another_method": ["Some of these results are doubtful; see the notes after them."], "band_gap_eV": {"HSE06": 8.11, "DD-r²SCAN": 10.15, "HISS": 9.45, "r²SCAN": 7.15}, "level_above_valence_band_eV": {"HSE06": 7.81, "DD-r²SCAN": 8.98, "HISS": 8.61, "r²SCAN": 7.01}, "distance_between_the_minima_u½Å": {"HSE06": 3.8, "DD-r²SCAN": 3.92, "HISS": 3.91, "r²SCAN": 3.78}, "longest_move_of_an_atom_Å": {"HSE06": 0.51, "DD-r²SCAN": 0.52, "HISS": 0.51, "r²SCAN": 0.52}, "part_of_each_relaxation_energy_from_ions_beyond_the_cell_eV": 0.39, "states": [{"charge": -1, "net_spin_μB": 0, "structure_in_HSE06": "One Y lies 0.36 Å from a 6-fold site of Al, with 6 O at 2.08 to 2.35 Å. One Hf lies on a 6-fold site of Al, with 6 O at 1.96 to 2.29 Å. Those two atoms are 3.13 Å apart. Of the host's other atoms, these have drawn apart: Al–O from 1.97 to 2.61 Å.", "relaxation_energy_eV": {"HSE06": 1.75, "DD-r²SCAN": 1.88, "HISS": 1.88, "r²SCAN": 1.75}, "phonon_energy_meV": {"HSE06": 36, "DD-r²SCAN": 37, "HISS": 37, "r²SCAN": 36}, "Huang_Rhys_factor": {"HSE06": 42.0, "DD-r²SCAN": 44.0, "HISS": 44.0, "r²SCAN": 41.0}}, {"charge": -2, "net_spin_μB": 1, "structure_in_HSE06": "One O lies between the sites, with 3 Al at 1.81 to 2.02 Å, 1 Hf at 2.01 Å and 3 O at 2.18 to 2.34 Å. One Y lies 0.38 Å from a 6-fold site of Al, with 6 O at 2.07 to 2.37 Å. One Hf lies on a 6-fold site of Al, with 6 O at 2.01 to 2.32 Å. A 4-fold site of O is empty, 1.09 Å from the O, 3.07 Å from the Y and 1.64 Å from the Hf.", "relaxation_is_a_rough_one_from_an_extended_curve_in": "r²SCAN", "relaxation_energy_eV": {"HSE06": 1.16, "DD-r²SCAN": 1.15, "HISS": 1.14, "r²SCAN": 1.18}, "phonon_energy_meV": {"HSE06": 35, "DD-r²SCAN": 36, "HISS": 36, "r²SCAN": 34}, "Huang_Rhys_factor": {"HSE06": 26.0, "DD-r²SCAN": 24.0, "HISS": 25.0, "r²SCAN": 27.0}}], "electron_capture": {"reaction": "Hf_Al–Y_Al(-1) + e⁻ → Hf_Al–Y_Al(-2)", "centre": "repulsive", "energy_released_eV": {"HSE06": 0.31, "DD-r²SCAN": 1.17, "HISS": 0.83, "r²SCAN": 0.15}, "barrier_on_the_curves_eV": {"DD-r²SCAN": 0.0, "HISS": 0.04}, "Marcus's_barrier_eV": {"HSE06": 0.22, "DD-r²SCAN": 0.02, "HISS": 0.08, "r²SCAN": 0.3}, "absorbed_light_that_frees_the_carrier_eV": {"HSE06": 2.05, "DD-r²SCAN": 3.05, "HISS": 2.72, "r²SCAN": 1.89}, "direct_multiphonon_cross_section_at_300_K_cm²": {"HSE06": 2.4e-20, "DD-r²SCAN": 1.1e-16, "HISS": 5e-17, "r²SCAN": 8.5e-22}, "its_range_among_the_hybrids_in_decades": 3.7, "in_HSE06": {"coupling_eV_per_u½Å": 0.022, "coupling_taken_at": "Hf_Al–Y_Al(-2)", "Sommerfeld_factor_at_300_K": 0.011, "coefficient_at_300_K_cm³_per_s": 4.5e-13, "cross_section_cm²": {"150 K": 7e-23, "450 K": 3.4e-19}, "its_activation_energy_near_300_K_eV": 0.19}}, "hole_capture": {"reaction": "Hf_Al–Y_Al(-2) + h⁺ → Hf_Al–Y_Al(-1)", "centre": "attractive", "energy_released_eV": {"HSE06": 7.81, "DD-r²SCAN": 8.98, "HISS": 8.61, "r²SCAN": 7.01}, "barrier_on_the_curves_eV": {"HSE06": "over 2.5", "DD-r²SCAN": "over 2.5", "HISS": "over 2.5", "r²SCAN": "over 2.5"}, "Marcus's_barrier_eV": {"HSE06": "over 2.5", "DD-r²SCAN": "over 2.5", "HISS": "over 2.5", "r²SCAN": "over 2.5"}, "emitted_light_eV": {"HSE06": 6.06, "DD-r²SCAN": 7.09, "HISS": 6.73, "r²SCAN": 5.26}, "its_width_at_0_K_eV": {"HSE06": 0.62, "DD-r²SCAN": 0.62, "HISS": 0.62, "r²SCAN": 0.62}, "absorbed_light_that_frees_the_carrier_eV": {"DD-r²SCAN": 10.13}, "doubts_on_the_cross_section": "In HSE06 the capture releases over three times its relaxation energy, where one vibration gives far too little, and other routes usually take over. An attractive centre often captures much faster through its hydrogen-like states.", "direct_multiphonon_cross_section_at_300_K_cm²": {"HSE06": "under 1e-24", "DD-r²SCAN": "under 1e-24", "HISS": "under 1e-24", "r²SCAN": "under 1e-24"}, "in_HSE06": {"coupling_eV_per_u½Å": 0.0013, "coupling_taken_at": "Hf_Al–Y_Al(-1)", "Sommerfeld_factor_at_300_K": 31.0}}, "agreement_between_methods": {"the_level_lies": {"in the gap's upper half": "HSE06, DD-r²SCAN, HISS and r²SCAN"}, "the_lower_barrier_on_the_curves_is": {"the electron's": "HSE06, DD-r²SCAN, HISS and r²SCAN"}, "the_electron's_capture_is": {"not inverted": "HSE06, HISS and r²SCAN", "inverted": "DD-r²SCAN"}, "the_hole's_capture_is": {"inverted": "HSE06, DD-r²SCAN, HISS and r²SCAN"}, "range_of_λ_among_the_hybrids_as_percent_of_its_mean": 4}, "atoms_in_HSE06": {"orbital_that_takes_the_carrier": "By Löwdin's projections at x = 0.4 and one k-point, which can make like atoms differ, it has 53% on Hf1 (mostly d) and 15% on Y1 (mostly d), and 1% on the half of the atoms that is furthest from the defect.", "bonds_and_near_distances_that_change_most_Å_from_-1_to_-2": ["Al2–O1 2.821 → 2.017", "Al2–O16 1.994 → 2.296", "Al2–O15 1.991 → 2.269", "O14–Al1 1.876 → 2.146", "O12–Al1 2.043 → 2.231", "Al1–O13 1.997 → 2.106"], "columns": "atom | place at x = 0, in Å from the defect's middle | move to x = 1, in Å | moments at x = 0 and 1, in μB", "nearest_atoms": ["Y1 | 0.03 -1.27 -0.92 | 0.01 -0.01 0.03 | 0.00 0.07", "Hf1 | -0.03 1.27 0.92 | -0.01 -0.03 0.04 | 0.00 0.41", "O1 | -0.69 0.11 2.35 | 0.11 0.34 0.37 | 0.00 0.07", "O2 | 1.15 0.45 -0.54 | -0.02 0.01 -0.04 | 0.00 0.02", "O3 | -1.99 -1.57 -0.50 | 0.00 0.03 0.00 | 0.00 0.00", "O4 | -0.75 3.04 1.76 | -0.01 0.01 0.04 | 0.00 0.01", "O5 | 1.16 -2.96 -0.38 | 0.01 0.00 0.01 | 0.00 0.00", "O6 | -1.44 1.58 -0.63 | 0.00 -0.10 -0.01 | 0.00 0.03", "O7 | 1.89 1.27 1.81 | 0.03 -0.02 0.00 | 0.00 0.02", "O8 | 0.80 2.84 -0.54 | -0.01 -0.01 0.01 | 0.00 0.01", "O9 | -0.65 0.04 -2.67 | 0.01 -0.01 -0.01 | 0.00 0.00", "O10 | -0.73 -2.63 -2.66 | 0.01 0.00 0.00 | 0.00 0.00", "O11 | 1.61 -1.36 -2.66 | 0.00 0.00 0.00 | 0.00 0.00", "Al1 | 0.12 -1.40 2.70 | -0.04 0.15 -0.27 | 0.00 0.11", "O12 | 0.94 -0.12 4.07 | 0.14 -0.04 0.05 | 0.00 0.00", "Al2 | 0.08 1.39 4.74 | -0.09 -0.12 -0.28 | 0.00 0.00", "O13 | -1.37 -1.40 4.02 | -0.01 0.01 -0.09 | 0.00 0.00", "O14 | 0.82 -2.63 3.92 | 0.01 0.01 -0.02 | 0.00 0.00", "O15 | -0.63 2.69 6.08 | -0.02 0.03 0.02 | 0.00 0.00", "O16 | 1.55 1.43 6.09 | 0.03 0.00 0.03 | 0.00 0.00"]}, "curves_in_HSE06": {"columns": "x | Q in u½Å | the cell's energy in eV above its own minimum, of Hf_Al–Y_Al(-1) | of Hf_Al–Y_Al(-2). Brackets mark a point that the curve leaves out, as one charge's electrons are changing their state there or before it, and a dash one that wasn't obtained.", "points": ["-0.91 | -3.47 | 2.624 | –", "-0.70 | -2.65 | 1.425 | –", "-0.48 | -1.83 | 0.628 | –", "-0.27 | -1.04 | 0.187 | (1.210)", "0.00 | 0.00 | 0.000 | 0.762", "0.20 | 0.76 | 0.079 | 0.526", "0.40 | 1.52 | 0.282 | 0.340", "0.60 | 2.28 | 0.568 | 0.184", "0.80 | 3.04 | 0.917 | 0.058", "1.00 | 3.80 | 1.350 | 0.000", "1.33 | 5.06 | 2.541 | 0.357", "1.41 | 5.36 | 3.008 | 0.625", "1.56 | 5.91 | 4.220 | 1.470", "1.68 | 6.37 | 5.745 | 2.694"]}, "host_crystal": {"primitive_cell_Å": ["-4.7596 0.0000 0.0000", "2.3798 -4.1219 0.0000", "-2.3798 1.3740 4.3321"], "supercell_matrix": [[-2, -3, -1], [0, 2, -1], [3, 0, -1]], "nearest_image_Å": 12.7, "means_over_directions_in_r²SCAN": {"optical_permittivity": 3.1, "static_permittivity": 10.1, "mean_longitudinal_optical_phonon_meV": 108}, "masses_of_one_band_and_valley_in_HSE06": {"electron": {"density_of_states": 0.38, "harmonic_mean": 0.38}, "hole": {"density_of_states": 2.1, "harmonic_mean": 0.9}}}, "notes_on_the_results": {"notes_with_values_in_HSE06_unless_they_name_another_method": ["This Hf_Al–Y_Al(-2) lies 0.34 eV above the lowest that was found at that charge, and so is metastable. The level between the two charges' lowest states is at 7.46 eV from the valence band's edge."]}, "run_times": ["HSE06 relaxation and search for lower electronic states in our DFT code, 4 runs (190 atoms): 28 to 49 s each on one H100.", "HSE06 in our DFT code: both charges' relaxations, the points of both curves, and the searches for lower electronic states (190 atoms): 226 s on one H100.", "HSE06 relaxation of the perfect supercell, and band edges in the primitive cell, in our DFT code (190 atoms): 22 s on one H200.", "HSE06 electron–phonon couplings with the band edges in our DFT code (190 atoms): 129 s on one H100.", "DD-r²SCAN in our DFT code: both charges' relaxations, the points of both curves, and the searches for lower electronic states (190 atoms): 314 s on one H100.", "DD-r²SCAN relaxation of the perfect supercell, and band edges in the primitive cell, in our DFT code (190 atoms): 14 s on one H200.", "HISS in our DFT code: both charges' relaxations, the points of both curves, and the searches for lower electronic states (190 atoms): 314 s on one H100.", "HISS relaxation of the perfect supercell, and band edges in the primitive cell, in our DFT code (190 atoms): 28 s on one H200.", "r²SCAN in our DFT code: both charges' relaxations, the points of both curves, and the searches for lower electronic states (190 atoms): 1,165 s on 32 vCPUs (AMD EPYC 9755).", "r²SCAN relaxation of the perfect supercell, and band edges in the primitive cell, in our DFT code (190 atoms): 12 s on 32 vCPUs (AMD EPYC)."]}